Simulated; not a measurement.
{"formula": "La6Ir3O", "space_group": "Cmc2_1", "property": "plasma frequency and Fermi velocity", "method": {"name": "r²SCAN", "program": "The DFT code and BoltzTraP2 26.3.1", "known_error": "In our tests on 28 metals, its plasma frequencies missed the measured ones by 13% in the median and were mostly too high, most of all in the magnets Fe and FeSn, at 1.7 and 2.6 times the measured."}, "notes": ["BoltzTraP2 interpolated the bands from 3287 irreducible k-points. The sums over the Fermi surface are at 300 K, without spin–orbit coupling. The plasma frequency is Drude's, unscreened. All electrons are taken to have one mean free path λ, which isn't calculated. Correlations that make electrons heavier are left out."], "values": {"plasma_frequency_eV": 1.57, "rms_fermi_velocity_1e5_m_per_s": 2.01, "resistivity_times_mean_free_path_1e-16_ohm_m2": 43.9, "lowest_plasma_frequency_eV": 1.5, "highest_plasma_frequency_eV": 1.66, "resistivity_times_mean_free_path_along_best_axis_1e-16_ohm_m2": 39.7, "resistivity_times_mean_free_path_along_worst_axis_1e-16_ohm_m2": 48.9}, "structure": {"cell": {"a": 11.343, "b": 14.436, "c": 6.913}, "sites": [["La", "4a", 0, 0.0512, 0], ["La", "4a", 0, 0.2132, 0.4935], ["La", "8b", 0.1587, 0.2762, 0.9688], ["La", "8b", 0.1655, 0.4723, 0.4756], ["Ir", "4a", 0, 0.3913, 0.7515], ["Ir", "8b", 0.1776, 0.108, 0.7039], ["O", "4a", 0, 0.2031, 0.1382]], "relaxed_in": "r²SCAN", "starting_structure": "a calculated one from the Alexandria database"}, "ground_state": {"method": "r²SCAN", "program": "dft", "energy_above_hull_meV_per_atom": 19, "magnetic_order": "none"}, "notes_on_the_results": {"notes": ["The plasma frequency is 1.66 eV along a, 1.55 along b and 1.50 along c, with a root mean square of 1.57. On their own k-mesh, these sums have 0.67 states per eV and atom at the Fermi level.", "The resistivity times λ is 39.7 × 10⁻¹⁶ Ω m² along a, 43.9 along b and 48.9 along c, with a harmonic mean of 43.9."]}, "run_times": {"this_property": ["r²SCAN single point with band energies, 16 runs (20 atoms, 90 k-points): from 50 s (bands at 33 k-points) to 9.0 min (bands at 607 k-points) on 16 vCPUs (AMD EPYC), summing to 67 min.", "BoltzTraP2, band interpolation and Boltzmann transport, 5 runs (20 atoms, 10 bands): from 2 s (75 irreducible k-points) to 11 s (1,215 irreducible k-points) on 4 vCPUs (AMD EPYC), summing to 23 s.", "BoltzTraP2, band interpolation and Boltzmann transport (20 atoms, 10 bands, 3,287 irreducible k-points): 34 s on 32 vCPUs (AMD EPYC).", "Together these used 18 vCPU-hours."]}}